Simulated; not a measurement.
{"formula": "CsH2PO4", "space_group": "P2_1/m", "property": "phonon spectrum", "method": {"name": "harmonic phonons by finite displacements in r²SCAN", "program": "Our DFT code for the forces and phonopy 4.13 for the interpolation, with our own scripts for the force constants and sums", "known_error": "In our tests of r²SCAN, 11 of 136 crystals with a measured structure had an imaginary mode, and in 7 crystals whose lowest mode was at 20i to 73i cm⁻¹, VASP's lay within 9 cm⁻¹ of it."}, "notes": ["The force constants are from frozen waves at 12 distinct wavevectors, on a superlattice that is at least 12 Å across.", "The LO–TO splitting is from Born charges and ε∞ found by perturbation theory in our DFT code with r²SCAN.", "The optical frequencies at Γ are without the shift of the longitudinal modes.", "The zone's boundary is listed only where a wave doubles the cell.", "The dispersion's lines are in the reciprocal axes of the conventional cell, and run from Γ up to the wave that doubles the primitive cell. A point with * is interpolated, which is least sure for the lowest branches, and can make a real mode imaginary. At ζ = 0 the longitudinal modes have their shift for that direction.", "A negative frequency is an imaginary one.", "Wavevectors q are in the reciprocal axes of the conventional cell.", "The remaining notes are on the crystal's structure and ground state.", "A measured crystal that otherwise matches it is reported with a distortion to a lower symmetry, which the calculated one lacks.", "The gap in r²SCAN is typically 20 to 30% too narrow, by our tests."], "caution": "Some of these results are doubtful; see the notes after them.", "values": {"has_imaginary_modes": true, "most_imaginary_frequency_cm-1": -778, "most_imaginary_at": "q = (0, 0, 1/2)", "highest_frequency_cm-1": 3053, "optical_frequencies_at_gamma_cm-1": [-777, 47, 49, 56, 61, 69, 75, 76, 76, 88, 100, 113, 131, 140, 255, 338, 373, 375, 402, 471, 475, 504, 542, 576, 645, 649, 816, 896, 896, 927, 934, 1024, 1025, 1105, 1146, 1150, 1179, 1190, 1219, 1235, 1298, 1397, 1433, 2944, 2949], "highest_longitudinal_frequency_at_gamma_cm-1": 3043, "frequencies_at_zone_boundary_cm-1": {"q = (0, 0, 1/2)": [-778, 20, 25, 41, 46, 54, 57, 60, 73, 75, 78, 79, 86, 105, 110, 144, 147, 243, 338, 375, 376, 405, 470, 492, 537, 548, 577, 646, 649, 896, 897, 901, 936, 987, 1025, 1105, 1119, 1150, 1151, 1190, 1209, 1233, 1242, 1397, 1399, 1434, 2945, 2949], "q = (1/2, 0, 1/2)": [-770, -44, 32, 36, 50, 53, 60, 63, 65, 81, 89, 99, 102, 104, 107, 182, 247, 248, 327, 353, 375, 410, 460, 468, 510, 516, 573, 646, 654, 743, 885, 889, 896, 912, 1050, 1056, 1100, 1160, 1171, 1178, 1190, 1224, 1243, 1358, 1398, 1446, 3037, 3042], "q = (1/2, 0, 0)": [-770, -53, 26, 41, 46, 58, 60, 64, 69, 78, 82, 99, 100, 102, 102, 170, 250, 258, 327, 334, 374, 410, 448, 469, 510, 515, 573, 646, 649, 687, 884, 891, 899, 914, 1056, 1058, 1100, 1159, 1159, 1185, 1190, 1230, 1246, 1339, 1398, 1442, 3024, 3051], "q = (1/2, 1/2, 0)": [-397, -397, 52, 52, 54, 54, 58, 58, 63, 63, 78, 78, 102, 102, 117, 117, 267, 267, 281, 281, 401, 401, 440, 440, 516, 516, 590, 590, 664, 664, 894, 894, 900, 900, 1042, 1042, 1137, 1137, 1177, 1177, 1211, 1211, 1281, 1281, 1419, 1419, 3034, 3034], "q = (1/2, 1/2, 1/2)": [-384, -384, 36, 36, 52, 52, 56, 56, 62, 62, 74, 74, 100, 100, 116, 116, 273, 273, 285, 285, 399, 399, 440, 440, 513, 513, 594, 594, 668, 668, 898, 898, 902, 902, 1041, 1041, 1134, 1134, 1179, 1179, 1208, 1208, 1287, 1287, 1419, 1419, 3036, 3036], "q = (0, 1/2, 1/2)": [-178, -178, 42, 42, 48, 48, 64, 64, 67, 67, 82, 82, 116, 116, 137, 137, 176, 176, 290, 290, 389, 389, 435, 435, 534, 534, 630, 630, 711, 711, 908, 908, 926, 926, 1002, 1002, 1144, 1144, 1185, 1185, 1215, 1215, 1248, 1248, 1417, 1417, 2946, 2946], "q = (0, 1/2, 0)": [-110, -110, 38, 38, 45, 45, 67, 67, 73, 73, 83, 83, 118, 118, 133, 133, 251, 251, 295, 295, 391, 391, 443, 443, 528, 528, 637, 637, 696, 696, 906, 906, 926, 926, 1003, 1003, 1134, 1134, 1173, 1173, 1209, 1209, 1251, 1251, 1417, 1417, 2946, 2946]}, "dispersion_cm-1": {"(ζ, 0, 0)": {"ζ = 0": [-777, 0, 0, 0, 47, 49, 56, 61, 69, 76, 76, 81, 98, 100, 113, 131, 153, 255, 338, 373, 381, 402, 471, 476, 508, 542, 576, 645, 649, 819, 896, 896, 927, 934, 1025, 1042, 1105, 1146, 1150, 1190, 1195, 1235, 1243, 1326, 1397, 1439, 2949, 3037], "ζ = 1/4*": [-774, 24, 26, 37, 47, 54, 55, 60, 70, 78, 85, 96, 98, 108, 108, 169, 193, 256, 332, 357, 374, 405, 456, 470, 506, 535, 574, 647, 648, 747, 889, 894, 912, 924, 1032, 1069, 1102, 1153, 1155, 1190, 1190, 1231, 1245, 1329, 1397, 1440, 2991, 3043], "ζ = 1/2": [-770, -53, 26, 41, 46, 58, 60, 64, 69, 78, 82, 99, 100, 102, 102, 170, 250, 258, 327, 334, 374, 410, 448, 469, 510, 515, 573, 646, 649, 687, 884, 891, 899, 914, 1056, 1058, 1100, 1159, 1159, 1185, 1190, 1230, 1246, 1339, 1398, 1442, 3024, 3051]}, "(0, ζ, 0)": {"ζ = 0": [-407, 0, 0, 0, 47, 49, 56, 61, 71, 75, 76, 87, 88, 113, 131, 140, 182, 255, 338, 375, 400, 402, 471, 475, 504, 542, 596, 645, 649, 816, 896, 915, 927, 934, 1024, 1025, 1105, 1146, 1153, 1179, 1197, 1219, 1235, 1298, 1400, 1433, 2944, 2949], "ζ = 1/4*": [-334, 19, 21, 42, 49, 49, 51, 63, 69, 73, 77, 89, 99, 116, 130, 139, 183, 260, 319, 370, 390, 424, 439, 461, 514, 538, 613, 646, 652, 780, 900, 913, 925, 932, 1005, 1017, 1120, 1142, 1161, 1178, 1201, 1216, 1238, 1280, 1405, 1428, 2945, 2948], "ζ = 1/2": [-110, -110, 38, 38, 45, 45, 67, 67, 73, 73, 83, 83, 118, 118, 133, 133, 251, 251, 295, 295, 391, 391, 443, 443, 528, 528, 637, 637, 696, 696, 906, 906, 926, 926, 1003, 1003, 1134, 1134, 1173, 1173, 1209, 1209, 1251, 1251, 1417, 1417, 2946, 2946]}, "(0, 0, ζ)": {"ζ = 0": [-777, 0, 0, 0, 47, 49, 56, 61, 69, 76, 76, 77, 100, 101, 113, 131, 147, 255, 338, 373, 384, 402, 471, 492, 542, 542, 576, 645, 649, 896, 896, 902, 934, 989, 1025, 1105, 1129, 1146, 1150, 1190, 1211, 1235, 1238, 1397, 1401, 1434, 2945, 2949], "ζ = 1/4*": [-778, 17, 18, 36, 44, 48, 56, 58, 70, 76, 78, 80, 93, 101, 112, 137, 149, 249, 338, 374, 380, 403, 471, 493, 539, 546, 576, 645, 649, 896, 897, 901, 935, 988, 1024, 1105, 1124, 1149, 1150, 1191, 1210, 1233, 1241, 1397, 1400, 1434, 2944, 2949], "ζ = 1/2": [-778, 20, 25, 41, 46, 54, 57, 60, 73, 75, 78, 79, 86, 105, 110, 144, 147, 243, 338, 375, 376, 405, 470, 492, 537, 548, 577, 646, 649, 896, 897, 901, 936, 987, 1025, 1105, 1119, 1150, 1151, 1190, 1209, 1233, 1242, 1397, 1399, 1434, 2945, 2949]}}, "density_of_states": {"bin_width_cm-1": 200, "percent_of_modes": [31, 9, 12, 6, 9, 13, 8, 4, 0, 0, 0, 0, 0, 0, 2, 2], "percent_imaginary": 3.5}, "mean_frequency_cm-1": null, "zero_point_energy_meV_per_atom": null, "vibrational_entropy_J_per_K_mol_atoms": null, "isochoric_heat_capacity_J_per_K_mol_atoms": null}, "measured": ["Measured on CsP(HO2)2 (P21): highest zone-centre phonon 2680 cm⁻¹ (80 K, Raman)."], "structure": {"cell": {"a": 4.916, "b": 6.296, "c": 7.907, "beta": 108.39}, "sites": [["Cs", "2e", 0.4717, 0.25, 0.7341], ["H", "2a", 0, 0, 0], ["H", "2e", 0.676, 0.25, 0.3502], ["P", "2e", 0.028, 0.25, 0.2325], ["O", "2e", 0.3477, 0.25, 0.3191], ["O", "2e", 0.8908, 0.25, 0.3885], ["O", "4f", 0.0851, 0.5486, 0.8792]], "relaxed_in": "r²SCAN", "starting_structure": "a calculated one from the Materials Project"}, "ground_state": {"method": "r²SCAN", "program": "our DFT code", "energy_above_hull_meV_per_atom": 5, "magnetic_order": "none"}, "notes_on_the_results": {"notes": ["There are imaginary modes at 12 of the 12 wavevectors that were calculated. The lowest calculated mode is 778i cm⁻¹ at q = (0, 0, 1/2). It has 74% of its kinetic energy on H and 16% on P. H moves furthest. So the crystal would distort at 0 K, unless zero-point motion prevents it. Heat can make such a structure stable, which harmonic phonons can't show.", "The sums over the modes don't count as values, since they need every mode to be real. With every imaginary mode, which is 3.5% of all, taken as a real one of the same size, the sums over the zone give a mean frequency of 675 cm⁻¹, a zero-point energy of 125.5 meV per atom, and at 298 K an entropy of 20.1 and a heat capacity of 14.0 J/(K·mol of atoms). The lowest gap in the spectrum runs from 496 to 504 cm⁻¹.", "The remaining notes are on the crystal's structure and ground state.", "The crystal lies 5 meV per atom above another structure of this formula, one from the Materials Project in space group P2_1/c."]}, "run_times": {"this_property": ["Our DFT code, r²SCAN single point, 33 runs (16 atoms, 64 k-points): 16 to 22 s each on 4 vCPUs (AMD EPYC), summing to 11 min.", "Our DFT code, r²SCAN single point, 150 runs: from 6 s (32 atoms, 32 k-points) to 26 s (64 atoms, 16 k-points) on 16 vCPUs, summing to 33 min.", "Our DFT code, r²SCAN DFPT permittivity and Born charges with their ground state (16 atoms, 54 k-points, further k-points of its own for the field's response): 13 s on 16 vCPUs (AMD EPYC).", "phonopy, phonon spectrum and thermal properties from given force constants (16 atoms): 5 s on 4 vCPUs (AMD EPYC).", "phonopy, phonon density of states from given force constants (16 atoms): 3 s on 4 vCPUs (AMD EPYC).", "phonopy, phonon dispersion from given force constants (16 atoms): 2 s on 4 vCPUs (AMD EPYC).", "Together these used 9.6 vCPU-hours."]}}